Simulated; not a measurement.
{"formula": "ZrIrGe2", "space_group": "Immm", "property": "Bader charges", "method": {"name": "r²SCAN, with Bader's analysis of the density", "program": "our DFT code", "known_error": "In our tests on over 100 crystals, our DFT code's and VASP's mean charges of an element differed by 0.01 e in the median, and by about 0.3 e at most, in perchlorates, where our DFT code's match a calculation with all the electrons."}, "notes": ["Sites are numbered by element in the order of the structure's list, and are given only where an element's atoms differ by 0.05 e or more.", "A Bader charge is not an oxidation state: in a salt it's usually smaller, and in an alloy it also counts how the atoms share the space.", "Our own script averages the atoms' charges, and gives any maximum of the density on a bond between two like atoms of a non-metal or metalloid to those atoms.", "Electrons between the atoms, as in an electride, count as an atom's unless the density has a maximum there.", "The values leave out spin–orbit coupling."], "structure": {"cell": {"a": 4.121, "b": 8.613, "c": 15.976}, "sites": [["Zr", "4g", 0, 0.2078, 0], ["Zr", "4i", 0, 0, 0.2021], ["Ir", "8l", 0, 0.2492, 0.3552], ["Ge", "4i", 0, 0, 0.4261], ["Ge", "4j", 0.5, 0, 0.0761], ["Ge", "8l", 0, 0.3461, 0.2043]], "relaxed_in": "r²SCAN", "starting_structure": "a calculated one from the Alexandria database"}, "values": {"mean_charges_e": {"Zr": 1.65, "Ir": -1.47, "Ge": -0.09}, "charges_of_unlike_sites_e": {"Ge1": 0.04, "Ge2": -0.62, "Ge3": 0.11}, "mean_basin_volumes_Å3": {"Zr": 15.1, "Ir": 22.0, "Ge": 16.9}}, "ground_state": {"method": "r²SCAN", "program": "our DFT code", "energy_above_hull_meV_per_atom": 74, "magnetic_order": "none"}, "notes_on_the_results": {"notes": ["The remaining notes are on the crystal's structure and ground state.", "The crystal's relaxation began in space group C2/m with 16 atoms in the primitive cell, and ended within 0.03 Å of the higher symmetry of space group Immm."]}, "run_times": {"this_property": ["Our DFT code, r²SCAN single point with Bader charges (16 atoms, 324 k-points): 31 s on 16 vCPUs (Intel Xeon)."]}}